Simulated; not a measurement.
{"formula": "K2Co3Se4", "space_group": "Fmmm", "property": "band gap", "method": {"name": "HSE06, without phonons or spin–orbit coupling", "program": "dft", "known_error": "In our tests on 44 magnetic insulators of 3d metals, HSE06 missed the measured gap, mostly an edge of absorption, by 0.7 eV on average, and was usually too wide."}, "notes": ["Whether the gap is direct is judged in the zone of the magnetic cell, which is twice as large as the crystal's primitive cell and folds its bands.", "HSE06 can open a false gap in a magnetic chalcogenide, pnictide or intermetallic compound of V, Cr, Fe, Co or Ni that is really a metal, or make a real gap far too wide: in one of our tests three times the measured one.", "The remaining notes are on the crystal's structure and ground state.", "r²SCAN can choose the wrong magnetic order, or give one to a crystal that really has none."], "caution": "The crystal's structure or ground state is in some doubt; see the notes after the results.", "values": {"band_gap_eV": 1.91, "gap_type": "indirect", "least_direct_gap_eV": 2.19}, "structure": {"cell": {"a": 5.926, "b": 10.195, "c": 13.732}, "sites": [["K", "8i", 0, 0, 0.3495], ["Co", "4a", 0, 0, 0], ["Co", "8e", 0.25, 0.25, 0], ["Se", "16m", 0, 0.1663, 0.1149]], "relaxed_in": "r²SCAN", "starting_structure": "a calculated one from the Alexandria database"}, "ground_state": {"method": "r²SCAN", "program": "dft", "energy_above_hull_meV_per_atom": 72, "band_gap_eV": 1.08, "magnetic_order": "antiferromagnetic", "kind_of_order_is_decided_in_this_method": false}, "notes_on_the_results": {"notes": ["The remaining notes are on the crystal's structure and ground state.", "The crystal lies 72 meV per atom above another structure of this formula, one from our own calculations in space group Ibam.", "The magnetic order is undecided, since the lowest states are too close to rank with confidence.", "The gap depends on the order: in r²SCAN and on the same k-points, another state, with a net moment of 3.0 μB per formula unit, has a gap that is 0.19 eV narrower."]}, "run_times": {"this_property": ["HSE06 single point with band energies (18 atoms, 24 k-points, bands at 8 k-points, spin-polarised): 2.3 min on 16 vCPUs (Intel Xeon)."]}}